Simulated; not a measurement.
{"formula": "Na2TlVBr6", "space_group": "P1", "property": "band gap", "method": {"name": "HSE06, without phonons or spin–orbit coupling, but for the values that name the coupling", "program": "dft", "known_error": "In our tests on 44 magnetic insulators of 3d metals, HSE06 missed the measured gap, mostly an edge of absorption, by 0.7 eV on average, and was usually too wide."}, "notes": ["The least direct gap is taken within one spin.", "HSE06's band edges were sought on its k-mesh, at points where the ground state's bands lie at or near their edges, and where its own levels pointed to a narrower gap. So a place that symmetry doesn't fix is usually taken from those bands, and is only rough.", "HSE06 can hold up moments and open a false gap in a compound that is really a metal, as many with one d electron or a mixed valence are.", "That is with the moments along c, and is only an estimate, since a magnet's band edges may be other states in the two methods.", "Coordinates of k are in the reciprocal axes of the conventional cell.", "The remaining notes are on the crystal's structure and ground state.", "r²SCAN+U+rVV10 can choose the wrong magnetic order, or give one to a crystal that really has none.", "With a U, an order of the d orbitals can distort a crystal far more than it really does."], "caution": "The crystal's structure or ground state is in some doubt; see the notes after the results.", "values": {"band_gap_eV": 2.16, "gap_type": "indirect", "valence_top_at": "near k = (0.03, 0.04, 0.4)", "conduction_bottom_at": "zone-boundary point k = (0, 0.5, 0)", "least_direct_gap_eV": 2.26, "least_direct_gap_at": "near k = (0.03, 0.04, 0.4)", "band_gap_with_spin_orbit_eV": 2.12, "sizes_of_the_largest_moments_within_atomic_spheres_μB": {"V": 1.85}}, "structure": {"cell": {"a": 7.179, "b": 7.225, "c": 7.795, "alpha": 62.69, "beta": 62.83, "gamma": 60.4}, "sites": [["Na", "1a", 0, 0, 0], ["Na", "1a", 0.4772, 0.476, 0.5666], ["Tl", "1a", 0.1866, 0.1824, 0.4405], ["V", "1a", 0.6682, 0.6663, 0.9964], ["Br", "1a", 0.0389, 0.7338, 0.7799], ["Br", "1a", 0.2882, 0.6246, 0.231], ["Br", "1a", 0.4505, 0.0318, 0.777], ["Br", "1a", 0.628, 0.8492, 0.2315], ["Br", "1a", 0.744, 0.446, 0.7746], ["Br", "1a", 0.846, 0.2875, 0.2336]], "relaxed_in": "r²SCAN+U+rVV10 (U = 1 eV on V)", "starting_structure": "a calculated one from the Alexandria database"}, "ground_state": {"method": "r²SCAN+U+rVV10", "program": "dft", "energy_above_hull_meV_per_atom": 55, "band_gap_eV": 1.18, "band_gap_with_spin_orbit_eV": 1.13, "magnetic_order": "ferromagnetic", "kind_of_order_is_decided_in_this_method": false}, "notes_on_the_results": {"notes": ["Both edges belong to the majority spin.", "The gap with spin–orbit coupling is HSE06's, less the 0.04 eV that the coupling takes from the gap in r²SCAN+U+rVV10 on this structure.", "The remaining notes are on the crystal's structure and ground state.", "The crystal's relaxation began in space group R3 with 10 atoms in the primitive cell, and didn't keep that symmetry.", "The magnetic order is undecided, since the lowest states are too close to rank with confidence. The spins lie 7.2 Å or more apart and hardly couple, so they would be paramagnetic at all but the lowest temperatures.", "The gap depends on the order: in r²SCAN+U+rVV10 and on the same k-points, another state, with opposed spins and no net moment, has a gap that is 0.09 eV wider."]}, "run_times": {"this_property": ["HSE06 single point with band energies (10 atoms, 3×3×3 k-mesh, bands at 12 k-points, spin-polarised): 1.8 min on 16 vCPUs (Intel Xeon)."]}}